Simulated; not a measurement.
{"formula": "Ni12SnB5", "space_group": "Immm", "property": "electric field gradients and quadrupole couplings", "method": {"name": "r²SCAN", "program": "our DFT code", "known_error": "In our tests on 74 crystals, 83 quadrupole couplings of various elements lay typically 10% from the measured ones, and within 25% four times in five, though small ones can be far off."}, "notes": ["The gradients are for atoms at rest. Vzz is the tensor's principal value of largest size. A coupling is the size of eQVzz/h, for the isotope's tabulated quadrupole moment Q (Stone, IAEA, INDC(NDS)-0833, 2021). A site's number counts its element's sites in the structure's order.", "Spin–orbit coupling is left out, which can move the gradients at and beside Sn. In our tests it moved some heavy elements' by next to nothing, and Bi's in Bi₂Se₃ by over half."], "caution": "Some of these results are doubtful; see the notes after them.", "values": {"sites": {"Ni1": {"Vzz_1e21_V_per_m2": 3.87, "asymmetry": 0.72, "isotope": "61Ni", "quadrupole_coupling_size_MHz": 15.2, "highest_NQR_line_MHz": 8.2}, "Ni2": {"Vzz_1e21_V_per_m2": -4.11, "asymmetry": 0.84, "isotope": "61Ni", "quadrupole_coupling_size_MHz": 16.1, "highest_NQR_line_MHz": 8.95}, "Ni3": {"Vzz_1e21_V_per_m2": -3.63, "asymmetry": 0.76, "isotope": "61Ni", "quadrupole_coupling_size_MHz": 14.2, "highest_NQR_line_MHz": 7.77}, "Sn": {"Vzz_1e21_V_per_m2": -7.0, "asymmetry": 0.96}, "B1": {"Vzz_1e21_V_per_m2": -0.87, "asymmetry": 0.13, "Vzz_axis": "along c", "isotope": "11B", "quadrupole_coupling_size_MHz": 0.856, "highest_NQR_line_MHz": 0.429}, "B2": {"Vzz_1e21_V_per_m2": -0.78, "asymmetry": 0.78, "Vzz_axis": "along c", "isotope": "11B", "quadrupole_coupling_size_MHz": 0.765, "highest_NQR_line_MHz": 0.42}, "B3": {"Vzz_1e21_V_per_m2": 0.73, "asymmetry": 0.09, "Vzz_axis": "along b", "isotope": "11B", "quadrupole_coupling_size_MHz": 0.719, "highest_NQR_line_MHz": 0.36}}}, "structure": {"cell": {"a": 6.72, "b": 6.748, "c": 7.616}, "sites": [["Ni", "8l", 0, 0.1852, 0.2839], ["Ni", "8m", 0.3186, 0, 0.18], ["Ni", "8n", 0.2185, 0.3211, 0], ["Sn", "2a", 0, 0, 0], ["B", "2c", 0.5, 0.5, 0], ["B", "4h", 0, 0.3549, 0.5], ["B", "4j", 0.5, 0, 0.3841]], "relaxed_in": "r²SCAN", "starting_structure": "a calculated one from the Alexandria database"}, "ground_state": {"method": "r²SCAN", "program": "our DFT code", "energy_above_hull_meV_per_atom": 87, "magnetic_order": "none"}, "notes_on_the_results": {"notes": ["By Löwdin's projections, B1's p orbital along the axis of Vzz holds 1.00 electrons, and the two across it 0.87 each on average; B2's p orbital along the axis of Vzz holds 1.01 electrons, and the two across it 0.90 each on average; B3's p orbital along the axis of Vzz holds 0.93 electrons, and the two across it 0.96 each on average. These counts move charge from anions to cations, so they compare only between sites with like neighbours, and to about 0.03 electron. In our tests an imbalance of under 0.2 electron followed the gradient poorly.", "The gradient at Ni1, Ni2 and Ni3 is less sure than the known error says. In our repeats of gradients over 0.3 × 10²¹ V/m² that passed our other checks, our DFT code's and VASP's sizes differed by over a quarter at 17 of 48 sites of Ni and 12 of 44 of Ir, against 4% of all others.", "At Ni1, Ni2, Ni3 and Sn, a coarser mesh of k-points may change the gradient by up to a quarter, or by 0.04 × 10²¹ V/m² where it is small.", "Where the asymmetry is near 1, Vzz's sign and axis say little."]}, "run_times": {"this_property": ["Our DFT code, r²SCAN single point with electric field gradients, 2 runs (18 atoms): 9 s (8×8×8 k-mesh) and 52 s (11×11×11 k-mesh) on 16 vCPUs.", "Our DFT code, r²SCAN single point (18 atoms, 8×8×8 k-mesh): 40 s on 16 vCPUs (Intel Xeon).", "Together these used 27 vCPU-minutes."]}}